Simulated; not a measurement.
{"formula": "Gd2Rh5B4", "space_group": "Fmmm", "property": "Mössbauer parameters", "of": {"nucleus": "155Gd"}, "method": {"name": "r²SCAN", "program": "dft", "known_error": "In our tests its isomer shifts missed 17 measured ones by 0.02 mm/s on average, of a range of 0.7."}, "notes": ["The parameters are for atoms at rest. Velocities are for the γ ray of 86.5 keV. The coupling is eQVzz, for the ground level's tabulated quadrupole moment Q of +1270 mb (Stone, IAEA, INDC(NDS)-0833, 2021).", "The isomer shift is against a source in SmPd₃, from the density at the nucleus by a straight line that is fitted to the measured shifts of 17 sites. Thirteen of those sites are in closely related silicides, and none is in an oxide. In our tests on three metals, Vzz was 0.4 to 1.6 times the measured one.", "Spin–orbit coupling is left out, which can move the gradients at and beside Gd. In our tests it moved some heavy elements' by next to nothing, and Bi's in Bi₂Se₃ by over half.", "The gradients are those of the magnetic state, whose order, uneven filling of the orbitals or slight distortion can give a site a gradient or an asymmetry that the structure's symmetry forbids.", "The remaining notes are on the crystal's structure and ground state.", "r²SCAN can choose the wrong magnetic order in a metal."], "structure": {"cell": {"a": 5.444, "b": 9.757, "c": 11.285}, "sites": [["Gd", "8i", 0, 0, 0.3566], ["Rh", "4a", 0, 0, 0], ["Rh", "8e", 0.25, 0.25, 0], ["Rh", "8f", 0.25, 0.25, 0.25], ["B", "16m", 0, 0.1574, 0.132]], "relaxed_in": "r²SCAN", "starting_structure": "a calculated one, made by putting other elements into a structure from the Materials Project or the Crystallography Open Database and relaxing it with the learned potential PET-OMat"}, "values": {"sites": {"Gd": {"isomer_shift_mm_per_s": 0.4, "quadrupole_coupling_mm_per_s": 7.41, "Vzz_1e21_V_per_m2": 16.8, "asymmetry": 0.79, "Vzz_axis": "along c (towards a neighbouring Gd)"}}}, "ground_state": {"method": "r²SCAN", "program": "dft", "energy_above_hull_meV_per_atom": 0, "magnetic_order": "ferromagnetic"}, "notes_on_the_results": {"notes": ["No hyperfine field is given, since in our tests at Eu and Gd its contact part was 3 to 8 times the whole measured field."]}, "run_times": {"this_property": ["r²SCAN single point with electric field gradients, 2 runs (11 atoms, spin-polarised): 52 s (9×9×9 k-mesh) and 81 s (1,372 k-points) on 16 vCPUs (Intel Xeon)."]}}